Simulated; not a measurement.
{"formula": "Ti2Ga3", "space_group": "P4/m", "property": "electric field gradients and quadrupole couplings", "method": {"name": "r²SCAN", "program": "dft", "known_error": "In our tests on 74 crystals, 83 quadrupole couplings of various elements lay typically 10% from the measured ones, and within 25% four times in five, though small ones can be far off."}, "notes": ["The gradients are for atoms at rest. Vzz is the tensor's principal value of largest size. A coupling is the size of eQVzz/h, for the isotope's tabulated quadrupole moment Q (Stone, IAEA, INDC(NDS)-0833, 2021). A site's number counts its element's sites in the structure's order."], "caution": "Some of these results are doubtful; see the notes after them.", "values": {"sites": {"Ti": {"Vzz_1e21_V_per_m2": -2.75, "asymmetry": 0.88, "isotope": "49Ti", "quadrupole_coupling_size_MHz": 16.4, "highest_NQR_line_MHz": 3.22}, "Ga1": {"Vzz_1e21_V_per_m2": 10.2, "asymmetry": 0.0, "Vzz_axis": "along c", "isotope": "69Ga", "quadrupole_coupling_size_MHz": 42.2, "highest_NQR_line_MHz": 21.1}, "Ga2": {"Vzz_1e21_V_per_m2": -7.5, "asymmetry": 0.0, "Vzz_axis": "along c", "isotope": "69Ga", "quadrupole_coupling_size_MHz": 31.0, "highest_NQR_line_MHz": 15.5}, "Ga3": {"Vzz_1e21_V_per_m2": -7.29, "asymmetry": 0.95, "Vzz_axis": "along c", "isotope": "69Ga", "quadrupole_coupling_size_MHz": 30.1, "highest_NQR_line_MHz": 17.2}}}, "structure": {"cell": {"a": 6.238, "c": 3.978}, "sites": [["Ti", "4j", 0.1962, 0.3728, 0], ["Ga", "1a", 0, 0, 0], ["Ga", "1d", 0.5, 0.5, 0.5], ["Ga", "4k", 0.1041, 0.6826, 0.5]], "relaxed_in": "r²SCAN", "starting_structure": "a measured one from the Crystallography Open Database"}, "ground_state": {"method": "r²SCAN", "program": "dft", "energy_above_hull_meV_per_atom": 0, "magnetic_order": "none"}, "notes_on_the_results": {"notes": ["By Löwdin's projections, Ga1's p orbital along the axis of Vzz holds 0.57 electrons, and the two across it 0.78 each on average; Ga2's p orbital along the axis of Vzz holds 1.00 electrons, and the two across it 0.74 each on average; Ga3's p orbital along the axis of Vzz holds 0.92 electrons, and the two across it 0.73 each on average. These counts move charge from anions to cations, so they compare only between sites with like neighbours, and to about 0.03 electron. They can explain a change of tens of percent in a gradient, but no smaller one.", "At Ti, a coarser mesh of k-points may change the gradient by up to a quarter, or by 0.04 × 10²¹ V/m² where it is small.", "Where the asymmetry is near 1, Vzz's sign and axis say little.", "The remaining notes are on the crystal's structure and ground state.", "Learned potentials relaxed some other structures of this formula and put them higher, and DFT didn't calculate them, so one may still be lower."]}, "run_times": {"this_property": ["r²SCAN single point with electric field gradients, 2 runs (10 atoms): 8 s (1,100 k-points) and 17 s (2,548 k-points) on 16 vCPUs (AMD EPYC).", "r²SCAN single point (10 atoms, 576 k-points): 16 s on 4 vCPUs (AMD EPYC).", "Together these used 7.7 vCPU-minutes."]}}